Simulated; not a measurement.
{"layers_of": "NH3", "formula": "H3N", "series": "Only the coverage changes.", "face": "RuAl(100)", "about": "Part of a network of reactions for the thermal atomic layer deposition of RuAl on itself. The slab was cut from the crystal at rev-vdW-DF2's lattice (a = 2.993 Å), and is 8.8 Å thick, with its lowest 57% of atoms held and Al outermost. In rev-vdW-DF2 it had the lowest surface energy of 8 endings of 5 low-index faces that aren't polar, each in its smallest cell, at chemical potentials midway between those of the film's equilibria with its two neighbouring solids. In rev-vdW-DF2's tests of this slab with Cl, CO and an adatom, a finer k-mesh than the energies' moved an energy of adsorption by up to 0.02 eV (0.9%), a wider cell (where the site was the same) by 0.02 eV (0.9%), and more held layers by 0.02 eV (1.2%), where the percentages are of those energies' mean size.", "method": "Plane-wave PAW DFT in our DFT code. rev-vdW-DF2 made the structures and vibrations, from starts that learned potentials proposed, and r²SCAN+rVV10, optB88-vdW and RPBE are single points on those structures. optB88-vdW is close kin to rev-vdW-DF2, so their agreement shows little. RPBE has no dispersion, so it binds large fragments too weakly, to the slab and to each other. A star marks what is adsorbed. Energies are electronic, with no zero-point energy unless they say so. PET-MAD ran with D3 dispersion. The slab is Al48Ru36, with its lowest 48 atoms held, in a cell of 1.07 nm² by 25 Å, with a dipole correction. Its k-mesh is 2×2 shifted for structures and 3×3 for energies, which are extrapolated from a Gaussian smearing of 0.2 eV. Each energy had a search for lower electronic states. rev-vdW-DF2's also tested for a magnet, and the other methods have spin only where it found one. Each layer is the lowest that was found with every copy whole and touching the slab, and with no atom of the slab over about 1.8 Å from its site. It has to repeat with the cell, so an order that doesn't fit is missed. Copies may not come within bonding distance, of about 1.25 single bonds, except by metal, Si or B atoms, or as bare P. Nothing here tests a layer against breaking up, or against a compound of the film.", "known_errors": ["Against 9 binding energies of H, O and small molecules on Ru, Rh and Ir, derived from measurements, the mean absolute error was 0.33 eV (29% of the mean size) in rev-vdW-DF2, 0.49 (43%) in r²SCAN+rVV10, 0.33 (29%) in optB88-vdW and 0.29 (25%) in RPBE. In rev-vdW-DF2, all of them were too strong. RPBE's error is mostly that of NH₃ and two alkanes, which it binds too weakly or not at all. In rev-vdW-DF2, 7 differences between them of over 0.2 eV (0.61 on average) were 25% off, and 100% had the right sign. So rev-vdW-DF2 missed our pass mark (0.2 eV and 25%, with differences under 50% off and 85% right in sign). Trends between faces are barely tested. No measured case had a halogen, a precursor or a large ligand, or was on Mo or a compound.", "Against the 7 densest layers seen in vacuum on Ru and Rh, the mean absolute error was 0.10 of a layer (17% of the mean size) in rev-vdW-DF2, 0.14 (23%) in r²SCAN+rVV10, 0.10 (17%) in optB88-vdW and 0.08 (14%) in RPBE. Ours end where one more molecule binds by under 30 kT, partly at assumed temperatures, and Cl's and Br's were 56% and 31% too dense in rev-vdW-DF2, though slow sticking may limit the measured ones. Against 2 measured falls of binding with coverage on Ru, the mean absolute error was 0.18 eV (41% of the mean size) in rev-vdW-DF2, 0.15 (34%) in r²SCAN+rVV10, 0.18 (40%) in optB88-vdW and 0.07 (16%) in RPBE. So rev-vdW-DF2 met our pass mark (20% in the layers, and 0.2 eV and 50% in the falls). No measured case was of a large ligand, or on Mo or a compound.", "For 42 random fragments and faces, a search twice as long from another seed differed by 0.010 eV a copy on average over 216 counts (4% of their mean change with coverage), and 0.24 at worst, where no atom of the slab had moved by over 0.8 Å. Where one had, it was 0.037 eV a copy on average over 69 counts (11% of their mean change with coverage), and 0.23 at worst.", "In 54 random cases with no spin in the narrower cells, VASP's r²SCAN+rVV10 gave the changes in a copy's mean energy with coverage within 0.011 eV of this program's on average (2.4% of their mean size), and 0.05 eV at worst."], "search": "At each count the learned potential PET-MAD began 64 to 96 relaxations, of ordered and random arrangements and of changes to the lowest. Another learned potential also ranked the lowest, with short anneals. DFT relaxed up to 4 of each count, and a lower one may exist.", "reaction": "NH3(g) → NH3*", "how_to_read": "A further copy's energy is the mean for those added since the row before. Structures have z from the clean slab's highest atom, and leave out H. Distances between copies leave out H. Only the last listed copy vibrates, with everything else still, and it needn't be a typical one.", "clean_face_in_rev-vdW-DF2": {"sides_Å": [[10.79, 0.0], [-4.15, 9.96]], "repeats_of_its_smallest_cell": 12, "work_function_eV": 3.36, "highest_atoms_Å": "Ru 2.91 7.06 -1.26; Ru 5.40 5.40 -1.26; Ru 7.89 3.74 -1.26; Ru -1.25 6.23 -1.26; Ru 1.25 4.57 -1.26; Ru 3.74 2.91 -1.26; Ru 6.23 1.25 -1.26; Ru 4.57 9.55 -1.26; Ru -0.42 2.08 -1.26; Ru 2.08 0.42 -1.26; Ru 0.42 8.72 -1.26; Ru 7.06 7.89 -1.26; Al 2.49 9.13 0.00; Al 4.98 7.47 0.00; Al 7.47 5.81 0.00; Al -1.66 8.30 0.00; Al 0.83 6.64 0.00; Al 3.32 4.98 0.00; Al 5.81 3.32 0.00; Al 8.30 1.66 0.00; Al -0.83 4.15 0.00; Al 1.66 2.49 0.00; Al 4.15 0.83 0.00; Al 0.00 0.00 0.00"}, "layers": [{"copies": 1, "per_nm²": 0.9, "each_further_copy_eV": {"rev-vdW-DF2": -0.91, "r²SCAN+rVV10": -1.0, "optB88-vdW": -0.92, "RPBE": -0.57, "range": "0.43 eV, 51% of their mean size (0.09 eV without RPBE)", "signs": "agree"}, "in_rev-vdW-DF2": {"copies_by_their_bonds": {"N to 1 Al": 1}, "bonds_to_the_slab_Å": {"N–Al": "2.09"}, "mean_bader_charge_e": -0.08, "work_function_eV": 2.62, "largest_move_of_a_slab_atom_Å": 0.12, "the_last_copy's_wavenumbers_cm-1": "65 107 125 301 573 577 1180 1573 1586 3304 3419 3429", "structure_Å": "N 4.20 0.86 2.21"}}, {"copies": 4, "per_nm²": 3.7, "each_further_copy_eV": {"rev-vdW-DF2": -0.79, "r²SCAN+rVV10": -0.78, "optB88-vdW": -0.79, "RPBE": -0.41, "range": "0.38 eV, 55% of their mean size (0.01 eV without RPBE)", "signs": "agree"}, "mean_of_all_copies_eV": {"rev-vdW-DF2": -0.82, "r²SCAN+rVV10": -0.83, "optB88-vdW": -0.82, "RPBE": -0.45}, "in_rev-vdW-DF2": {"copies_by_their_bonds": {"N to 1 Al": 4}, "bonds_to_the_slab_Å": {"N–Al": "2.08"}, "to_the_nearest_other_copy_Å": "4.42", "mean_bader_charge_e": -0.21, "work_function_eV": 2.39, "largest_move_of_a_slab_atom_Å": 0.12, "the_last_copy's_wavenumbers_cm-1": "108 112 132 305 581 583 1159 1551 1562 3223 3334 3357", "structure_Å": "N 7.54 5.92 2.19; N 3.20 5.06 2.20; N 4.08 0.72 2.19; N 8.42 1.58 2.20"}}, {"copies": 6, "per_nm²": 5.6, "each_further_copy_eV": {"rev-vdW-DF2": -0.63, "r²SCAN+rVV10": -0.62, "optB88-vdW": -0.65, "RPBE": -0.17, "range": "0.48 eV, 93% of their mean size (0.03 eV without RPBE)", "signs": "agree"}, "mean_of_all_copies_eV": {"rev-vdW-DF2": -0.76, "r²SCAN+rVV10": -0.76, "optB88-vdW": -0.77, "RPBE": -0.35}, "in_rev-vdW-DF2": {"copies_by_their_bonds": {"N to 1 Al": 6}, "bonds_to_the_slab_Å": {"N–Al": "2.10"}, "to_the_nearest_other_copy_Å": "3.25", "mean_bader_charge_e": -0.25, "work_function_eV": 2.49, "largest_move_of_a_slab_atom_Å": 0.11, "the_last_copy's_wavenumbers_cm-1": "113 150 236 288 554 570 1148 1546 1566 3172 3287 3294", "structure_Å": "N 5.74 3.21 2.21; N 0.76 6.53 2.21; N 6.57 9.85 2.21; N 7.54 5.92 2.21; N 2.56 9.24 2.21; N 1.73 2.60 2.21"}}, {"copies": 8, "per_nm²": 7.4, "each_further_copy_eV": {"rev-vdW-DF2": -0.27, "r²SCAN+rVV10": -0.28, "optB88-vdW": -0.3, "RPBE": 0.3, "range": "0.60 eV, 209% of their mean size (0.03 eV without RPBE)", "signs": "differ, but only by RPBE's"}, "mean_of_all_copies_eV": {"rev-vdW-DF2": -0.64, "r²SCAN+rVV10": -0.64, "optB88-vdW": -0.65, "RPBE": -0.19}, "in_rev-vdW-DF2": {"copies_by_their_bonds": {"N to 1 Al": 8}, "bonds_to_the_slab_Å": {"N–Al": "2.13 to 2.16"}, "to_the_nearest_other_copy_Å": "3.10 to 3.21", "mean_bader_charge_e": -0.27, "work_function_eV": 2.54, "largest_move_of_a_slab_atom_Å": 0.11, "the_last_copy's_wavenumbers_cm-1": "125 185 252 275 531 547 1143 1528 1569 3133 3231 3255", "structure_Å": "N 1.35 2.25 2.22; N 5.04 7.74 2.21; N 7.78 6.05 2.22; N 4.09 0.56 2.21; N 6.10 3.32 2.21; N 0.58 6.89 2.21; N 3.02 4.98 2.21; N 8.55 1.41 2.21"}}, {"copies": 9, "per_nm²": 8.4, "each_further_copy_eV": {"rev-vdW-DF2": 0.14, "r²SCAN+rVV10": 0.09, "optB88-vdW": 0.11, "RPBE": 0.78, "range": "0.69 eV, 246% of their mean size (0.05 eV without RPBE)", "signs": "agree"}, "mean_of_all_copies_eV": {"rev-vdW-DF2": -0.55, "r²SCAN+rVV10": -0.56, "optB88-vdW": -0.57, "RPBE": -0.08}, "in_rev-vdW-DF2": {"copies_by_their_bonds": {"N to 1 Al": 9}, "bonds_to_the_slab_Å": {"N–Al": "2.12 to 2.21"}, "to_the_nearest_other_copy_Å": "3.06 to 3.24", "mean_bader_charge_e": -0.27, "work_function_eV": 2.55, "largest_move_of_a_slab_atom_Å": 0.1, "the_last_copy's_wavenumbers_cm-1": "144 175 215 278 480 549 1164 1544 1559 3104 3266 3312", "structure_Å": "N 1.24 2.47 2.23; N 0.40 6.46 2.26; N 7.72 5.89 2.22; N 5.35 7.91 2.21; N 2.31 8.95 2.22; N 5.95 3.06 2.22; N 8.71 1.69 2.24; N 3.46 5.13 2.20; N 3.78 0.76 2.23"}}], "denser_layers": "With 10 copies PET-MAD's relaxations left no such layer: a copy rose out of contact with the slab (64 starts). DFT didn't try that count. So the last row is where the search ended, and a real layer may saturate before or after it.", "lower_structures": ["In rev-vdW-DF2, with 9 in the cell, a start in which a copy rose out of contact with the slab ended 0.56 eV a cell lower, so that layer is at best metastable."], "whether_the_methods_agree_on_further_copies": {"margin_eV": 0.05, "on_each_member's_sign": {"agree": 4, "disagree": 1}, "on_each_pair's_order": {"agree": 10, "disagree": 0}}, "at_equilibrium": {"about": "Which of these counts, or none, has the lowest free energy under 10 Pa of NH3 as an ideal gas. Every copy is given the last one's harmonic vibrations, or the nearest row's where that copy isn't bound as most are, with modes under 50 cm⁻¹ raised to that. The entropy of their arrangement is left out, so it's rough, and it says nothing of how fast the layer forms, or of whether it reacts instead.", "°C": [200, 300, 400], "copies": {"rev-vdW-DF2": [0, 0, 0], "r²SCAN+rVV10": [0, 0, 0], "optB88-vdW": [0, 0, 0], "RPBE": [0, 0, 0]}, "the_next_lowest_in_rev-vdW-DF2": ["1, at +0.22 eV a cell", "1, at +0.43 eV a cell", "1, at +0.65 eV a cell"]}, "doubts": ["Some of these results are doubtful; see the notes after them."], "notes_on_the_results": {"doubts": ["The layer of 6 had the program's warning on its electronic state: density in vacuum.", "The layer of 8 had the program's warning on its electronic state: density in vacuum.", "The layer of 9 had the program's warning on its electronic state: density in vacuum."]}, "run_times": ["a search for a fragment's layers with the learned potential PET-MAD (132 atoms): 1,764 s on 16 vCPUs (AMD EPYC).", "anneals by molecular dynamics, and relaxations with a learned potential, and not DFT, 5 runs (88 to 120 atoms): 102 to 164 s each on one shared H100.", "relaxations with a learned potential, and not DFT, 5 runs (88 to 120 atoms): 1 to 3 s each on one shared H100.", "rev-vdW-DF2 relaxation of a slab in our DFT code, 19 runs (84 to 120 atoms): 28 to 232 s each on 16 vCPUs (AMD EPYC).", "rev-vdW-DF2 single point on a slab in our DFT code, with a search for lower electronic states, 7 runs (84 to 120 atoms): 19 to 471 s each on 16 vCPUs (AMD EPYC).", "r²SCAN+rVV10 single point on a slab in our DFT code, with a search for lower electronic states, 6 runs (84 to 120 atoms): 89 to 236 s each on 16 vCPUs (AMD EPYC).", "optB88-vdW single point on a slab in our DFT code, with a search for lower electronic states, 6 runs (84 to 120 atoms): 42 to 72 s each on 16 vCPUs (AMD EPYC).", "RPBE single point on a slab in our DFT code, with a search for lower electronic states, 6 runs (84 to 120 atoms): 21 to 61 s each on 16 vCPUs (AMD EPYC).", "rev-vdW-DF2 force constants of an adsorbate by finite differences in our DFT code, 5 runs (88 to 120 atoms): 341 to 426 s each on 16 vCPUs (AMD EPYC)."]}